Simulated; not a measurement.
{"formula": "Ag5CuBr12", "space_group": "P-1", "property": "altermagnetism and spin splitting", "method": {"name": "r²SCAN+U+rVV10 (U = 3 eV on Cu)", "program": "dft", "known_error": "Its classing of a given order agreed with a second analysis for all 137 antiferromagnets in our tests, so it is as sure as the calculated order and structure."}, "notes": ["These values belong to the calculated collinear order, which may well not be the real one, and another order would have others.", "The remaining notes are on the crystal's structure and ground state.", "In our tests on five chlorides and bromides, the gap in r²SCAN with a U was up to 1.5 eV too narrow.", "r²SCAN+U+rVV10 can choose the wrong magnetic order, or give one to a crystal that really has none.", "Where Cu is beyond divalent, the gap and the moments can be false: r²SCAN with a U gave both to LaCuO₃, whose films are paramagnetic metals (Wang et al., arXiv:2504.07369, 2025)."], "caution": "The crystal's structure or ground state is in some doubt; see the notes after the results.", "structure": {"cell": {"a": 6.63, "b": 6.609, "c": 12.385, "alpha": 98.97, "beta": 94.41, "gamma": 66.91}, "sites": [["Ag", "1a", 0, 0, 0], ["Ag", "2i", 0.3319, 0.8313, 0.5001], ["Ag", "2i", 0.331, 0.3309, -0.0015], ["Cu", "1g", 0, 0.5, 0.5], ["Br", "2i", 0.0339, 0.7379, 0.3784], ["Br", "2i", 0.0491, 0.3275, 0.1297], ["Br", "2i", 0.2739, 0.5734, 0.6234], ["Br", "2i", 0.2868, 0.0048, 0.8685], ["Br", "2i", 0.3804, 0.6584, 0.1283], ["Br", "2i", 0.3654, 0.0955, 0.3734]], "relaxed_in": "r²SCAN+U+rVV10 (U = 3 eV on Cu)", "starting_structure": "a calculated one from the Alexandria database"}, "values": {"is_altermagnet": false, "largest_spin_moment_within_a_sphere_μB": 0.48}, "ground_state": {"method": "r²SCAN+U+rVV10", "program": "dft", "energy_above_hull_meV_per_atom": 15, "magnetic_order": "antiferromagnetic"}, "notes_on_the_results": {"notes": ["In the calculated order, spins are opposed in half of the Ag2–Cu pairs at 3.66 Å and in none of the Ag2–Ag2 pairs at 3.72 Å. An element's sites are numbered as they come in the structure. The real crystal's pattern can be another.", "It isn't an altermagnet, since a translation takes one spin's atoms to the other's, which makes the two spins' bands the same at every k-point. None of the orders that were searched is one.", "The remaining notes are on the crystal's structure and ground state.", "In its magnetic order, a distortion shifts atoms by up to 0.02 Å, which is averaged out in the structure that is given."]}}